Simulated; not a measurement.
{"formula": "Pt2GaGe", "space_group": "Pmmn", "property": "electric field gradients and quadrupole couplings", "method": {"name": "r²SCAN", "program": "dft", "known_error": "These runs use's own PAW data, which differ from the ground state's."}, "notes": ["The gradients are for atoms at rest. Vzz is the tensor's principal value of largest size. A coupling is the size of eQVzz/h, for the isotope's tabulated quadrupole moment Q (Stone, IAEA, INDC(NDS)-0833, 2021).", "Spin–orbit coupling is left out, which can move the gradients at and beside Pt. In our tests it moved some heavy elements' by next to nothing, and Bi's in Bi₂Se₃ by over half.", "We haven't compared a gradient at Pt with measurement, so the known error doesn't cover it."], "caution": "Some of these results are doubtful; see the notes after them.", "values": {"sites": {"Pt": {"Vzz_1e21_V_per_m2": -25.4, "asymmetry": 0.0, "Vzz_axis": "along b (towards a neighbouring Pt)"}, "Ga": {"Vzz_1e21_V_per_m2": 3.35, "asymmetry": 0.3, "isotope": "69Ga", "quadrupole_coupling_size_MHz": 13.9, "highest_NQR_line_MHz": 7.04}, "Ge": {"Vzz_1e21_V_per_m2": 2.71, "asymmetry": 0.57, "isotope": "73Ge", "quadrupole_coupling_size_MHz": 12.9, "highest_NQR_line_MHz": 2.08}}}, "structure": {"origin_choice": 2, "cell": {"a": 3.811, "b": 5.403, "c": 6.605}, "sites": [["Pt", "4e", 0.25, 0.5009, 0.2435], ["Ga", "2a", 0.25, 0.25, 0.5791], ["Ge", "2b", 0.25, 0.75, 0.9118]], "relaxed_in": "r²SCAN", "starting_structure": "a calculated one from the Alexandria database"}, "ground_state": {"method": "r²SCAN", "program": "dft", "energy_above_hull_meV_per_atom": 33, "magnetic_order": "none"}, "notes_on_the_results": {"notes": ["Among the atoms of Pt, Vzz lies along 2 different directions.", "By Löwdin's projections in the DFT code, Pt's d orbitals hold 8.96 electrons, and dxy + dx²−y² − (dxz + dyz)/2 − dz² is +0.12, with z along the axis of Vzz. These counts move charge from anions to cations, so they compare only between sites with like neighbours, and to about 0.03 electron. A positive imbalance makes Vzz more positive, but uneven p orbitals, which aren't counted, often outweigh it.", "The gradient at Pt is what is left of large parts that cancel.", "At Ga and Ge, a coarser mesh of k-points may change the gradient by up to a quarter, or by 0.04 × 10²¹ V/m² where it is small.", "The remaining notes are on the crystal's structure and ground state.", "The crystal's relaxation began in space group P2_1/m with 8 atoms in the primitive cell, and ended within 0.03 Å of the higher symmetry of space group Pmmn.", "The crystal lies 33 meV per atom above another structure of this formula, one built by analogy with a form of Pt₂GeSi, in space group P2_1/m."]}, "run_times": {"this_property": ["r²SCAN single point with electric field gradients (8 atoms, 2,880 k-points): 25 s on 16 vCPUs (Intel Xeon).", "r²SCAN single point with electric field gradients on a coarser k-mesh as a check (8 atoms, 1,344 k-points): 96 s on 4 vCPUs (Intel Xeon).", "r²SCAN single point (8 atoms, 640 k-points): 13 s on 16 vCPUs (AMD EPYC).", "Together these used 17 vCPU-minutes."]}}